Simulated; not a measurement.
{"formula": "La7ScAl8O24", "space_group": "Pm-3m", "property": "elastic stiffness", "method": {"name": "r²SCAN, from the stresses under small strains with the atoms relaxed, at 0 K", "program": "dft", "known_error": "In our tests of r²SCAN on semiconductors and insulators without moments, the bulk modulus was typically 6% from the measured one (167 crystals), and the shear modulus 4%, mostly too high (57)."}, "notes": ["The remaining notes are on the crystal's structure and ground state.", "The gap in r²SCAN is typically 20 to 30% too narrow, by our tests."], "caution": "Some of these results are doubtful; see the notes after them.", "values": {"bulk_modulus_GPa": null, "shear_modulus_GPa": null, "young_modulus_GPa": null, "poisson_ratio": null, "elastically_stable": null, "elastic_constants_GPa": null, "density_g_per_cm3": 6.28}, "structure": {"cell": {"a": 7.533}, "sites": [["La", "1a", 0, 0, 0], ["La", "3c", 0, 0.5, 0.5], ["La", "3d", 0.5, 0, 0], ["Sc", "1b", 0.5, 0.5, 0.5], ["Al", "8g", 0.2524, 0.2524, 0.2524], ["O", "12i", 0, 0.2511, 0.2511], ["O", "12j", 0.5, 0.2544, 0.2544]], "relaxed_in": "r²SCAN", "starting_structure": "a calculated one from the Materials Project"}, "ground_state": {"method": "r²SCAN", "program": "dft", "energy_above_hull_meV_per_atom": 65, "magnetic_order": "none"}, "notes_on_the_results": {"notes": ["A strain of about 1% moves atoms by up to 0.37 Å, and that cell ends about 10 meV per atom below the relaxed crystal. So the crystal is unstable, or only a small barrier keeps it from a lower structure, and there are no reliable elastic constants. Atoms of the site O2, counting that element's sites in the structure's order, move furthest, one of them roughly along [101], under the strain ε₂ = +1%, ε₅ = −1.5%.", "A linear fit to the stresses all the same gives, in GPa, C₁₁ = 172, C₁₂ = 179, C₄₄ = 165 (atoms relaxed under strains of about 1%). By those the crystal would be mechanically unstable, but such a fit can't show that it is. These numbers may be far off, and don't count as results.", "That fit includes the lower structure's stress, so its numbers aren't this crystal's."]}, "run_times": {"this_property": ["r²SCAN relaxation in a fixed cell for the elastic constants, 2 runs (40 atoms, 54 k-points): 44 s (6 steps) and 66 s (7 steps) on 16 vCPUs (Intel Xeon)."]}}